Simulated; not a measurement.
{"title": "PH₂* → PH* + H*, at two bonded surface atoms (C–PH₂ and bare C) on otherwise H-covered diamond(110)", "sort": "decomposition of an adsorbed fragment", "process": "epitaxy on diamond from the vapour, or its doping, pretreatment or contamination", "equation": "PH₂* → PH* + H*", "surface": "H-covered diamond(110): unreconstructed. Each dangling bond bears H, except at the reacting site. The site is two bonded surface atoms (C and C), of which the first bears PH₂ and the second nothing. What it costs to uncover a site isn't counted. In the equation, * marks a group on the surface.", "series": [{"series": "decomposition of an adsorbed fragment, as the reaction changes (crystal: diamond; face: (110); cover of the other sites: H; site: two bonded surface atoms; other atom's group: nothing)", "what_changes": "the reaction", "here": "PH₂* → PH* + H*, at two bonded surface atoms (C–PH₂ and bare C)"}, {"series": "decomposition of an adsorbed fragment, as the face changes (reaction: PH₂* → PH* + H*; crystal: diamond; cover of the other sites: H; other atom's group: nothing)", "what_changes": "the face", "here": "(110), at two bonded surface atoms (C–PH₂ and bare C)"}], "method": {"slab": "The slab has 4 atomic layers, and was built at the bulk's r²SCAN+rVV10 lattice constants. Its lowest layer is held, as is the underside's ending of H. The top's reconstruction and cover were chosen, and weren't tested against others. For this record DFT relaxed all but the 48 held atoms of the slab's 145 (PC₉₆H₄₈), in a periodic cell of 10.06 by 10.67 Å at 90° (1.07 nm²) that is 20 Å high. Any DFT that went into making the slab beforehand, as for its lattice constants, was done in our DFT code, another plane-wave PAW code.", "dft": "Plane-wave PAW DFT in VASP 6.6.1, with a cutoff of 500 eV, a 2×2 mesh of k-points shifted from Γ by 0.5 and 0.5 of a step, Gaussian smearing of 0.02 eV and a dipole correction. The PAW datasets are VASP's C_GW_new, H_GW and P_h, whose projectors are applied in real space on slabs. Structures were converged on r²SCAN+rVV10's own forces, to 0.03 eV/Å unless a doubt says otherwise, by our optimiser, in which a learned potential only chooses the next point. Each energy is then a single point from a fresh start, with its total moment held at a whole number. Where a closed shell on a slab had orbitals that polarise easily, or a narrow gap, a start with opposed moments was tried too, and a triplet if that won, if the gap was narrow or, in r²SCAN+rVV10, if one atom had filled and empty levels close together. A molecule with a small gap was tried at other total moments. Other methods began from r²SCAN+rVV10's moments, and on a slab kept an open shell's total. The lowest state is given, and that search can miss a lower one. The values in HSE06-D3(BJ), rev-vdW-DF2 and RPBE are such single points on r²SCAN+rVV10's structures, and not those methods' own minima or saddles. RPBE has no dispersion term, so can put a state that dispersion binds, as it does a large adsorbed molecule, far too high. Short launches in RPBE start each run, seed its spins, and print the charges of r²SCAN+rVV10's orbitals, which they then hold still. Their energies and forces, of which VASP can warn, aren't used.", "search": "Paths were searched with the potential PET-MAD (PET-MAD-S 1.6, learned from r²SCAN without spin), with D3(BJ) added. From 1 choice of reacting atoms it relaxed 95 poses with the bonds half made, tried to climb from 1 of them to saddles, and drove the bonds from 10 other starts, and found 11 paths, repeats included. One of the lowest paths was then tried in DFT. Each saddle has a negative curvature in DFT, and was followed down on both sides. A lower path, or another reaction altogether, may exist.", "clusters": "A value “on a cluster” is the slab's in HSE06-D3(BJ), plus the named method's less HSE06-D3(BJ)'s on C4H10P, which is cut from each structure around the reacting atoms, with H on its 7 cut bonds. A gas is its own cluster. Those runs are PySCF's, all-electron and scalar-relativistic (X2C), with density fitting and no counterpoise correction. The functionals are in x2c-TZVPPall with added diffuse functions, and the VV10 and rVV10 terms are evaluated on densities that were converged without them. CCSD(T) is on restricted Hartree–Fock orbitals in x2c-TZVPPall, with a frozen core, and without the empty natural orbitals that MP2 and HSE06 hardly fill. MP2 adds those orbitals and the step to x2c-QZVPPall with diffuse functions, without extrapolating. Whatever the cluster leaves out, such as most of a molecule's binding by dispersion, stays the hybrid's. As a test of the cut, the change from r²SCAN+rVV10 to HSE06-D3(BJ) in the barrier differs by 0.00 eV between cluster and slab, or 1% of that value. In six other cases, ωB97M-V's values on a cluster lay a mean 0.07 eV (6%) from its values on the whole slab in our DFT code, mostly binding more, and 0.19 eV (25%) for one adsorption.", "zero_point_terms": "They are harmonic, from the vibrations of 8 atoms at and around the reacting bonds, with all the others held. Each is for r²SCAN+rVV10's own states, and needn't suit a method whose value is between others. DFT's are from central differences of 0.03 Å, which soften the turning of an X–H, so that a free H₂'s or HF's reads up to about 200i cm⁻¹. "}, "known_errors": ["This sort of step missed our check against measurements. Against a barrier that we estimated from the measured lifetime of SiH₃ on Si(001) and an assumed prefactor, with zero-point terms added and the lowest of our mechanisms, r²SCAN+rVV10 was 0.34 eV too low (36% of its size). On the same structures the error was 0.34 eV (37%) in HSE06-D3(BJ), 0.53 eV (56%) in rev-vdW-DF2, 0.40 eV (43%) in RPBE. These checks, and any counts of repeated searches, are from calculations in our DFT code, another code. On our DFT code's structures for 81 cases, VASP's barriers and energies differed from that code's by a mean 0.016 eV in r²SCAN+rVV10 (1.4% of their mean size), by 0.009 eV or less in HSE06-D3(BJ) and RPBE (under 1%), and by 0.031 eV in rev-vdW-DF2 (3%). In the 38 quickest of 64 cases that were repeated whole, r²SCAN+rVV10's values differed by a median 0.013 eV (1%). But three of those searches ended with another path or site, and had values up to fourfold, or 1.5 eV, apart.", "In 94 random steps of this kind, a second search with two to four times the tries found a path more than 0.1 eV lower, or one with no barrier, in 6, where barriers averaged 1.0 eV. Six slower ones hadn't ended, and neither search can find a mechanism that wasn't among its routes.", "In our DFT code, a finer k-mesh moved barriers and reaction energies by under 0.01 eV on average (under 1%), and by 0.17 eV at most.", "Energies are electronic ones, extrapolated to no smearing, with no zero-point, thermal or entropy terms and no spin–orbit coupling. They hold for this slab and coverage, and the slab's size wasn't varied for this case."], "reacting_bonds": {"site_and_mechanism": "the group's H moves to a surface C atom that is bonded to its site", "bonds_to_form": ["H144–C6"], "bonds_to_break": ["P143–H144"]}, "outcome": "One saddle was found on the path.", "values": [{"quantity": "barrier", "definition": "The energy of the saddle less that of the surface before the step.", "eV": {"r²SCAN+rVV10": 0.74, "CCSD(T) on a cluster": 0.8, "HSE06-D3(BJ)": 0.74, "rev-vdW-DF2": 0.61, "RPBE": 0.68, "ωB97M-V on a cluster": 0.84}, "agreement": "The slab's 3 methods with dispersion span 0.13 eV, or 18% of r²SCAN+rVV10's value.", "zero_point_term_to_add_eV": {"r²SCAN+rVV10": -0.08}}, {"quantity": "reverse barrier", "definition": "The energy of the saddle less that of the path's end.", "eV": {"r²SCAN+rVV10": 1.39, "CCSD(T) on a cluster": 1.63, "HSE06-D3(BJ)": 1.47, "rev-vdW-DF2": 1.31, "RPBE": 1.29, "ωB97M-V on a cluster": 1.61}, "agreement": "The slab's 3 methods with dispersion span 0.16 eV, or 12% of r²SCAN+rVV10's value.", "zero_point_term_to_add_eV": {"r²SCAN+rVV10": -0.17}}, {"quantity": "reaction energy", "definition": "The energy of the path's end less that of the surface before the step. It's negative where the step releases energy. The product is the minimum in which this path ends, and may not be the lowest.", "eV": {"r²SCAN+rVV10": -0.65, "CCSD(T) on a cluster": -0.83, "HSE06-D3(BJ)": -0.73, "rev-vdW-DF2": -0.7, "RPBE": -0.61, "ωB97M-V on a cluster": -0.77}, "agreement": "The slab's 3 methods with dispersion agree on the sign, and span 0.08 eV, or 12% of r²SCAN+rVV10's value. RPBE, without dispersion, has the same sign as r²SCAN+rVV10.", "zero_point_term_to_add_eV": {"r²SCAN+rVV10": 0.09}}], "rate_constants": {"about": "log₁₀ of rates in s⁻¹ over one saddle at one site, by harmonic transition-state theory. Each takes its method's energies, and r²SCAN+rVV10's quantum vibrations of the atoms that the zero-point terms cover, with those under 50 cm⁻¹ raised to that. The spread is that of the methods with dispersion. It isn't the whole error, since tunnelling, other paths, anharmonic motion and the other atoms' entropy are left out. None is given where a barrier is too low for the theory, or from a molecule that the method binds by under 3kT. They haven't been checked against measurements, and aren't rates of growth or etching.", "tables": [{"of": "From the surface before the step over the saddle.", "rates": [{"celsius": 700, "log10_per_second": {"r²SCAN+rVV10": 9.4, "CCSD(T) on a cluster": 9.1, "HSE06-D3(BJ)": 9.4, "rev-vdW-DF2": 10.1, "RPBE": 9.7, "ωB97M-V on a cluster": 8.9}, "spread_in_decades": 1.2}, {"celsius": 900, "log10_per_second": {"r²SCAN+rVV10": 10.0, "CCSD(T) on a cluster": 9.8, "HSE06-D3(BJ)": 10.0, "rev-vdW-DF2": 10.6, "RPBE": 10.3, "ωB97M-V on a cluster": 9.6}, "spread_in_decades": 1.0}, {"celsius": 1100, "log10_per_second": {"r²SCAN+rVV10": 10.5, "CCSD(T) on a cluster": 10.3, "HSE06-D3(BJ)": 10.5, "rev-vdW-DF2": 11.0, "RPBE": 10.7, "ωB97M-V on a cluster": 10.1}, "spread_in_decades": 0.9}]}, {"of": "Backwards from the path's end over the saddle.", "rates": [{"celsius": 700, "log10_per_second": {"r²SCAN+rVV10": 6.7, "CCSD(T) on a cluster": 5.5, "HSE06-D3(BJ)": 6.3, "rev-vdW-DF2": 7.1, "RPBE": 7.2, "ωB97M-V on a cluster": 5.6}, "spread_in_decades": 1.6}, {"celsius": 900, "log10_per_second": {"r²SCAN+rVV10": 7.8, "CCSD(T) on a cluster": 6.8, "HSE06-D3(BJ)": 7.5, "rev-vdW-DF2": 8.2, "RPBE": 8.3, "ωB97M-V on a cluster": 6.9}, "spread_in_decades": 1.4}, {"celsius": 1100, "log10_per_second": {"r²SCAN+rVV10": 8.6, "CCSD(T) on a cluster": 7.8, "HSE06-D3(BJ)": 8.3, "rev-vdW-DF2": 8.9, "RPBE": 9.0, "ωB97M-V on a cluster": 7.8}, "spread_in_decades": 1.1}]}]}, "notes": ["HSE06-D3(BJ)'s exact exchange is on VASP's coarser grid (PRECFOCK = Fast). "], "states": {"about": "All of these are r²SCAN+rVV10's, unless a key names another method. An atom's number is its place in the cell, and a bonded neighbour is any atom within about 1.3 times the sum of the covalent radii, which at a saddle can be a mere contact. Energies count from the surface before the step, with any arriving gas far away. An imaginary wavenumber is from DFT's curvature along a direction that the optimiser's model gave, so its size is roughly a lower limit. Stiff vibrations are the harmonic ones above 1300 cm⁻¹, of the atoms around the reacting bonds alone. An atom's moment is that within its Voronoi cell. A slab's gap and edges are those of the whole thin slab at its k-points, surface states and underside included, so they aren't the material's own. Those points omit Γ, so they can overstate even the slab's gap, and serve only to compare states. The dipole is the whole cell's, and is positive where its positive end is on top. Bader's charges are from VASP's smooth valence density, in basins that critic2 found, and in tests lay up to 0.23 e from those of our DFT code (about 6% of Si's, and 10% of H's). ", "in_order": [{"state": "the surface before the step", "is": "a minimum", "energy_eV": 0.0, "lengths_Å": {"H144–C6": 2.65, "P143–H144": 1.43}, "stiff_vibrations_per_cm": [1355, 2328, 2358, 3026], "bonded_neighbours_Å": {"C6": "C30 1.49, C10 1.49, C11 1.49", "P143": "H145 1.42, H144 1.43, C11 1.93", "H144": "P143 1.43"}, "bader_charges_e": {"C6": -0.07, "P143": 1.2, "H144": -0.46}, "moments_muB": {"cell": 1.0, "C6": 0.69}, "gap_eV": {"r²SCAN+rVV10": 2.27, "HSE06-D3(BJ)": 2.99}, "band_edges_from_the_vacuum_eV": {"r²SCAN+rVV10": {"highest_filled": -3.9, "lowest_empty": -1.63}, "HSE06-D3(BJ)": {"highest_filled": -4.33, "lowest_empty": -1.34}}, "dipole_e_Å": -0.26}, {"state": "the path's start", "is": "a minimum", "energy_eV": 0.0, "lengths_Å": {"H144–C6": 2.65, "P143–H144": 1.43}}, {"state": "the saddle", "is": "a saddle", "energy_eV": 0.74, "lengths_Å": {"H144–C6": 1.54, "P143–H144": 1.65}, "angles_deg": {"P143–H144–C6": 103}, "imaginary_wavenumber_per_cm": 1573, "stiff_vibrations_per_cm": [1354, 1547, 2330, 3026], "bonded_neighbours_Å": {"C6": "C11 1.50, C10 1.50, C30 1.51", "P143": "H145 1.43, H144 1.65, C11 1.94", "H144": "P143 1.65"}, "bader_charges_e": {"C6": -0.07, "P143": 0.76, "H144": -0.07}, "moments_muB": {"cell": 1.0, "C6": 0.39, "P143": 0.29}, "gap_eV": {"r²SCAN+rVV10": 1.51, "HSE06-D3(BJ)": 2.16}, "dipole_e_Å": -0.32}, {"state": "the path's end", "is": "a minimum", "energy_eV": -0.65, "lengths_Å": {"H144–C6": 1.09, "P143–H144": 2.59}, "stiff_vibrations_per_cm": [1309, 1351, 1368, 2333, 3024, 3029], "bonded_neighbours_Å": {"C6": "H144 1.09, C10 1.52, C30 1.53, C11 1.53", "P143": "H145 1.43, C11 1.92", "H144": "C6 1.09"}, "bader_charges_e": {"C6": 0.05, "P143": 0.74, "H144": -0.05}, "moments_muB": {"cell": 1.0, "P143": 0.64}, "gap_eV": {"r²SCAN+rVV10": 1.51, "HSE06-D3(BJ)": 2.24}, "dipole_e_Å": -0.29}]}, "structures": {"about": "Positions in Å of the reacting groups and the atoms that hold them, with the vacuum along +z. The slab is periodic in its plane, so two bonded atoms may be printed a cell apart. The minima and saddles are r²SCAN+rVV10's.", "the path's start": "C6 3.77 2.71 10.52; C10 2.52 3.52 10.62; C11 5.03 3.48 10.71; C30 3.77 1.77 9.37; P143 4.87 4.01 12.56; H144 4.74 2.66 12.99; H145 6.24 4.05 12.93", "the saddle": "C6 3.77 2.70 10.56; C10 2.52 3.53 10.61; C11 5.03 3.52 10.66; C30 3.77 1.75 9.39; P143 4.74 3.86 12.54; H144 3.94 2.50 12.08; H145 5.94 3.25 13.01", "the path's end": "C6 3.76 2.67 10.61; C10 2.51 3.54 10.61; C11 5.03 3.52 10.69; C30 3.77 1.77 9.38; P143 4.92 4.11 12.52; H144 3.72 2.04 11.51; H145 6.26 3.84 12.90"}, "run_times": ["relaxations with the learned potential PET-MAD and D3(BJ) (145 atoms): 73 s on 8 vCPUs (AMD EPYC).", "search for the step's paths with the learned potential PET-MAD and D3(BJ) (145 atoms): 861 s on 16 vCPUs (AMD EPYC).", "single points of a molecule or a capped cluster in HSE06-D3(BJ), ωB97M-V, r²SCAN+rVV10, in a triple-zeta basis, in PySCF, 3 runs (15 atoms): 161 to 171 s each on 8 vCPUs (AMD EPYC, Intel Xeon).", "CCSD(T) of a molecule or a capped cluster in a triple-zeta basis, with MP2 in a quadruple-zeta one, in PySCF, 3 runs (15 atoms): 222 to 304 s each on 16 vCPUs (AMD EPYC)."]}